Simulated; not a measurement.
{"formula": "CuPtTe4", "space_group": "P2/m", "property": "Bader charges", "method": {"name": "r²SCAN+rVV10, with Bader's analysis of the density", "program": "our DFT code", "known_error": "In our tests on over 100 crystals, our DFT code's and VASP's mean charges of an element differed by 0.01 e in the median, and by about 0.3 e at most, in perchlorates, where our DFT code's match a calculation with all the electrons."}, "notes": ["Sites are numbered by element in the order of the structure's list, and are given only where an element's atoms differ by 0.05 e or more.", "A Bader charge is not an oxidation state: in a salt it's usually smaller, and in an alloy it also counts how the atoms share the space.", "Our own script averages the atoms' charges, and gives any maximum of the density on a bond between two like atoms of a non-metal or metalloid to those atoms.", "Electrons between the atoms, as in an electride, count as an atom's unless the density has a maximum there.", "The values leave out spin–orbit coupling."], "values": {"mean_charges_e": {"Cu": 0.2, "Pt": -0.45, "Te": 0.06}, "charges_of_unlike_sites_e": {"Te1": 0.16, "Te2": -0.04}, "mean_basin_volumes_Å3": {"Cu": 13.8, "Pt": 20.6, "Te": 27.8}}, "structure": {"cell": {"a": 5.216, "b": 3.997, "c": 6.984, "beta": 89.9}, "sites": [["Cu", "1a", 0, 0, 0], ["Pt", "1f", 0, 0.5, 0.5], ["Te", "2m", 0.2816, 0, 0.6528], ["Te", "2n", 0.2491, 0.5, 0.1643]], "relaxed_in": "r²SCAN+rVV10", "starting_structure": "a calculated one, made by putting other elements into a structure from the Materials Project or the Crystallography Open Database and relaxing it with the learned potential PET-OMat"}, "ground_state": {"method": "r²SCAN+rVV10", "program": "our DFT code", "energy_above_hull_meV_per_atom": 20, "magnetic_order": "none"}, "run_times": {"this_property": ["Our DFT code, r²SCAN+rVV10 single point with Bader charges (6 atoms, 630 k-points): 14 s on 16 vCPUs (AMD EPYC)."]}}